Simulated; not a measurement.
{"formula": "NH4LuP2O7", "space_group": "P2_1/c", "property": "relaxed structure and formation energy", "method": {"name": "r²SCAN", "program": "dft", "known_error": "On oxides and halides in our tests, it missed measured formation enthalpies by 0.07 eV per atom and volumes by 1% on average. Its competing phases and elements may have used any of our builds. Put on one zero, their energies agreed within 0.13 meV per atom in nine of ten, but about one magnetic run in fifty ended in another state."}, "notes": ["The hull is built from a list of measured and predicted phases of these elements, in the same method. Most of those were relaxed by a learned potential and then loosely by DFT, which in a few left the potential's cell as it was.", "The formation energy leaves out zero-point energy, which matters with so much hydrogen, and in our tests those of compounds rich in N–H bonds lay 0.06 to 0.19 eV per atom below their measured enthalpies.", "A label such as H1 counts that element's sites, in the structure's order.", "Our list of phases has no other structure of this formula, so none was compared.", "The gap in r²SCAN is typically 20 to 30% too narrow, by our tests."], "structure": {"cell": {"a": 7.721, "b": 10.921, "c": 8.644, "beta": 107.47}, "sites": [["N", "4e", 0.1755, 0.1782, 0.0741], ["H", "4e", 0.0992, 0.2089, 0.1458], ["H", "4e", 0.1159, 0.2107, 0.9586], ["H", "4e", 0.1671, 0.0849, 0.0701], ["H", "4e", 0.3092, 0.205, 0.1236], ["Lu", "4e", 0.2384, 0.5987, 0.2581], ["P", "4e", 0.1214, 0.6028, 0.8212], ["P", "4e", 0.4295, 0.6338, 0.6968], ["O", "4e", -0.0039, 0.5059, 0.7209], ["O", "4e", 0.0683, 0.7304, 0.7476], ["O", "4e", 0.1349, 0.5997, -0.0021], ["O", "4e", 0.3153, 0.6135, 0.5229], ["O", "4e", 0.3204, 0.5705, 0.809], ["O", "4e", 0.3903, 0.0679, 0.7602], ["O", "4e", 0.4535, 0.7319, 0.2475]], "relaxed_in": "r²SCAN", "before_relaxation": {"source": "a calculated one from the Materials Project", "space_group": "P2_1/c", "cell": {"a": 7.734, "b": 10.994, "c": 8.749, "beta": 106.15}, "sites": [["N", "4e", 0.1912, 0.1772, 0.0689], ["H", "4e", 0.0991, 0.2164, 0.1206], ["H", "4e", 0.1579, 0.2022, 0.9507], ["H", "4e", 0.1775, 0.0844, 0.0743], ["H", "4e", 0.3227, 0.2025, 0.1318], ["Lu", "4e", 0.2357, 0.6004, 0.2564], ["P", "4e", 0.128, 0.5996, 0.8239], ["P", "4e", 0.4337, 0.6342, 0.6884], ["O", "4e", 0.0014, 0.5027, 0.7273], ["O", "4e", 0.0722, 0.7284, 0.757], ["O", "4e", 0.1496, 0.5926, 0.0012], ["O", "4e", 0.3219, 0.6148, 0.5167], ["O", "4e", 0.3244, 0.5681, 0.8004], ["O", "4e", 0.385, 0.0695, 0.7715], ["O", "4e", 0.4542, 0.7313, 0.2402]]}}, "values": {"formation_energy_eV_per_atom": -2.09, "energy_above_hull_meV_per_atom": 0, "cohesive_energy_eV_per_atom": 5.1, "band_gap_eV": 5.79, "gap_is_direct": false, "least_direct_gap_eV": 5.82, "density_g_per_cm3": 3.51, "volume_Å3_per_atom": 11.59, "magnetic_order": "none", "dimensions_of_bonding": 3, "is_polar": false, "nearest_neighbours_Å": {"N–H": 1.02, "P–O": 1.5, "Lu–O": 2.15}, "neighbours": {"N": "4 H (1 at 1.02 and 3 at 1.03 Å)", "H1, H2 and H4": "1 N at 1.03 Å, facing 1 O at 1.86 to 1.93 Å (N–H···O 158 to 172°)", "H3": "1 N at 1.02 Å, facing 1 O at 2.34 Å (N–H···O 116°)", "Lu": "6 O at 2.15 to 2.27 Å [LuO₆ octahedron, angles 84 to 98°]", "P1 and P2": "4 O at 1.50 to 1.62 Å", "O1, O2, O3, O4, O6 and O7": "1 P at 1.50 to 1.54 Å and 1 Lu at 2.15 to 2.27 Å", "O5": "2 P at 1.61 and 1.62 Å (129° apart)"}, "lowest_mixture_of_other_formulas": [{"formula": "(NH4)4P4O12", "space_group": "Cmce", "share_of_atoms": 0.6, "formation_energy_eV_per_atom": -1.307, "structure_is_from": "the Materials Project"}, {"formula": "LuPO4", "space_group": "I4_1/amd", "share_of_atoms": 0.4, "formation_energy_eV_per_atom": -3.261, "structure_is_from": "the Materials Project"}], "energy_above_that_mixture_meV_per_atom": -1}, "notes_on_the_results": {"notes": ["DFT reaches this structure both by itself and after a learned potential has taken the relaxation's first steps. No distortion of lower symmetry was looked for, except any that an order of spins or orbitals brings, so the crystal may be unstable against one.", "Through its 6 O, Lu shares corners with 6 P. Through its 4 O, each P shares corners with 3 Lu and 1 P (P–O–P 129°). That count leaves out N.", "The formation energy is relative to N₂ molecules, H₂ molecules, hcp Lu (ferromagnetic in r²SCAN, unlike the real metal; the moments lower that metal by about 25 meV per Lu atom), black P (measured enthalpies usually start from red P or else from white P, which lies higher) and O₂ molecules.", "The relaxed crystal is itself among the listed phases, one from the Materials Project, and the Materials Project or the COD lists a sample in its space group.", "No moments survive from a start with parallel spins.", "The band gap is indirect, from the zone-boundary point k = (0.5, 0, 0) to Γ. The least direct gap lies at Γ. Here k is in the reciprocal axes of the conventional cell."]}, "run_times": {"relaxation_and_ground_state": ["The learned potential PET-MAD, first guess at the structure, which DFT may not use (60 atoms): 26 s on 4 vCPUs (AMD EPYC).", "r²SCAN single point, 2 runs (60 atoms, 16 k-points, spin-polarised): 20 s each on 16 vCPUs (AMD EPYC).", "r²SCAN relaxation, 4 runs (60 atoms): from 18 s (12 k-points, 5 steps) to 32 s (16 k-points, 12 steps) on 16 vCPUs (AMD EPYC), summing to 1.8 min.", "r²SCAN single point with band energies, 2 runs (60 atoms, 16 k-points): 26 s (bands at 20 k-points) and 44 s (bands at 69 k-points) on 16 vCPUs (AMD EPYC).", "Together these used 59 vCPU-minutes."]}}